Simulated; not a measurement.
{"step": "Al(acac)(CH3)* → Al(acac)* + CH3*", "abbreviations": {"acac": "acetylacetonate, C5H7O2"}, "face": "NiAl(100)", "about": "Part of a network of reactions for the thermal atomic layer deposition of NiAl on itself. The slab was cut from the crystal at rev-vdW-DF2's lattice (a = 2.881 Å), and is 8.6 Å thick, with its lowest 57% of atoms held and Al outermost. In rev-vdW-DF2 its surface energy is 26% above that of the lowest face that was tried, (110), at chemical potentials midway between those of the film's equilibria with its two neighbouring solids. In rev-vdW-DF2's tests of this slab with Cl, CO and an adatom, a finer k-mesh than the energies' moved an energy of adsorption by up to 0.02 eV (1.4%), a wider cell (where the site was the same) by 0.007 eV (0.4%), and more held layers by 0.03 eV (1.9%), where the percentages are of those energies' mean size.", "method": "Plane-wave PAW DFT in our DFT code. rev-vdW-DF2 made the structures and vibrations, from starts that learned potentials proposed, and r²SCAN+rVV10, optB88-vdW and RPBE are single points on those structures. optB88-vdW is close kin to rev-vdW-DF2, so their agreement shows little, and RPBE has no dispersion, so it binds large fragments too weakly. A star marks what is adsorbed. Each fragment is alone in its cell on a clean face, where a film that grows is crowded and rough. Energies are electronic, with no zero-point energy unless they say so. The slab is Al48Ni36, with its lowest 48 atoms held, in a cell of 1.00 nm² by 27.5 Å, with a dipole correction. Its k-mesh is 2×2 shifted for structures and 3×3 shifted for energies, which are extrapolated from a Gaussian smearing of 0.2 eV. Each energy had a search for lower electronic states. rev-vdW-DF2's also tested for a magnet, and the other methods have spin only where it found one. Wavenumbers are with the slab held still, so by the reduced mass the stretch of a bond to one of its atoms is too low, by up to about half where that atom is much the lighter. Reactants and products are each at their lowest found, and apart, from runs that aren't among those timed here. Atoms count as bonded within 1.22 times the sum of their covalent radii plus 0.1 Å, and hollows of different stacking aren't told apart.", "search": "The learned potential PET-MAD began 18 scans and 40 guesses with the bonds half made, and refined the lowest, which it also tried at 24 other places. Another learned potential climbed from 32 copies of the lowest tops. DFT tried 3 of the lowest paths, and a lower one may exist. Moves between sites and conformers are taken to be faster than the step. One calculator jumped between all these structures, which is the likely cause of any warning on its trajectory's energy.", "known_errors": ["Against 15 barriers of small molecules on Ru, Rh, Ir and NiAl, derived from measurements (three are those of functionals that match molecular beams, one of them RPBE), the mean absolute error was 0.41 eV (46% of the mean size) in rev-vdW-DF2, 0.50 (55%) in r²SCAN+rVV10, 0.35 (39%) in optB88-vdW and 0.16 (18%) in RPBE. On average rev-vdW-DF2 put the 7 from the gas 0.56 eV (77%) too low, the 5 splittings on the surface 0.29 eV (31%) too low and the 3 recombinations 0.28 eV (22%) too high. In rev-vdW-DF2, 29 differences between them of over 0.2 eV (0.87 on average) were 58% off, and 86% had the right sign. So rev-vdW-DF2 missed our pass mark (0.2 eV and 25%, with differences under 50% off and 85% right in sign). RPBE met it. Trends between faces are barely tested. No measured case had a halogen, a precursor or a large ligand, or was on Mo or a silicide.", "In all 26 whole reactions that were checked against tabulated enthalpies (of metal halides, carbonyls and RuO₄), all four methods put the way from the gaseous precursor to the film too far uphill, by a mean 1.6 to 1.9 eV a molecule (47% to 57% of the mean size). Their spread doesn't show this error, and how it's shared among the steps is unknown.", "A random 162 steps were searched again on PET-MAD alone, about three times as hard and from another seed. In rev-vdW-DF2 its top was over 0.1 eV lower (about 14% of a typical barrier) in 24, and that much higher in 11. Only 10 of the lower ones were converged saddles that lead to the products, and those were at most 0.5 eV lower.", "As a test of the program alone, VASP made r²SCAN+rVV10 single points on the same structures for 1099 steps of smaller fragments without spin. Its barriers differed from our DFT code's by a mean 0.004 eV (0.6% of their mean size), and by at most 0.03."], "outcome": "The top is a saddle that was converged on DFT's forces, with a negative curvature along its mode. DFT relaxations from its two sides gave the structures before and after it. Those could stop at 0.05 eV/Å, so either may be a shelf and no true minimum.", "top_above_the_reactants_eV": {"rev-vdW-DF2": 1.27, "r²SCAN+rVV10": 1.42, "optB88-vdW": 1.37, "RPBE": 1.16, "range": "0.26 eV, 20% of their mean size (0.15 eV without RPBE)"}, "reaction_energy_eV": {"rev-vdW-DF2": 0.5, "r²SCAN+rVV10": 0.63, "optB88-vdW": 0.6, "RPBE": 0.53, "range": "0.13 eV, 23% of their mean size (0.13 eV without RPBE)", "signs": "agree"}, "rates": {"about": "By transition-state theory, at kT/h over the highest in free energy of the top and the two sides, with no tunnelling, diffusion or count of equivalent paths. Where two fragments meet, a constant is per site, and is to be multiplied by both coverages. The adsorbate's atoms vibrate harmonically on a rigid slab, with imaginary modes and those under 50 cm⁻¹ raised to that, which understates the entropy of what is loosely bound.", "°C": [200, 300, 400], "forward": {"rev-vdW-DF2_zero_point_change_to_the_top_eV": -0.01, "rev-vdW-DF2_prefactor_over_the_top_at_300_°C_per_s": "8.6e+12", "log10_rate_constant_per_s": {"rev-vdW-DF2": [-0.5, 1.9, 3.5], "r²SCAN+rVV10": [-2.2, 0.5, 2.4], "optB88-vdW": [-1.6, 0.9, 2.8], "RPBE": [0.6, 2.8, 4.3], "range": [2.8, 2.3, 1.9], "range_without_RPBE": [1.7, 1.4, 1.1]}}, "backward": {"rev-vdW-DF2_zero_point_change_to_the_top_eV": -0.02, "rev-vdW-DF2_prefactor_over_the_top_at_300_°C_per_s": "1.7e+12", "log10_rate_constant_per_s": {"rev-vdW-DF2": [4.3, 5.7, 6.7], "r²SCAN+rVV10": [4.1, 5.5, 6.5], "optB88-vdW": [4.3, 5.7, 6.6], "RPBE": [5.8, 6.9, 7.7], "range": [1.7, 1.4, 1.2], "range_without_RPBE": [0.2, 0.2, 0.2]}}}, "in_rev-vdW-DF2": {"apart": {"Al(acac)(CH3)*": "C to 1 Al (×2); O to 1 Al (×2)", "Al(acac)*": "Al to 4 Al; C to 1 Al; O to 1 Al (×2)", "CH3*": "C to 1 Al"}, "along_the_path": {"before": {"eV_against_the_top_on_the_structures_mesh": -0.78, "parting_Al1–C2_Å": 1.96, "bonded": "Al to 2 Al; C to 1 Al (×2); O to 1 Al"}, "top": {"eV_against_the_top_on_the_structures_mesh": 0.0, "parting_Al1–C2_Å": 2.54, "bonded": "Al to 4 Al; C to 1 Al (×3); O to 1 Al"}, "after": {"eV_against_the_top_on_the_structures_mesh": -0.2, "parting_Al1–C2_Å": 3.44, "bonded": "Al to 2 Al; C to 1 Al (×3); O to 1 Al"}}, "at_the_top": {"bonds_to_the_slab_Å": {"Al1–Al(s)": [2.55, 2.89, 2.92, 3.17], "C2–Al(s)": [2.1], "C12–Al(s)": [2.41], "C14–Al(s)": [2.11], "O19–Al(s)": [1.85]}, "own_bonds_Å": {"Al1–C2": 2.54, "C6–C10": 1.5, "Al1–O11": 1.82, "C10–O11": 1.32, "C10–C12": 1.4, "C12–C14": 1.52, "C14–C15": 1.52, "Al1–O19": 1.87, "C14–O19": 1.52}, "bader_charge_e": -2.1, "bader_charges_e": {"Al1": 1.21, "C2": -0.74, "C6": 0.01, "C10": 0.65, "O11": -1.33, "C12": -0.35, "C14": -0.17, "C15": 0.03, "O19": -1.43}, "work_function_eV": {"clean": 4.22, "with_it": 3.62}, "largest_move_of_a_slab_atom_Å": 0.26, "wavenumbers_cm-1": "106i 76 88 99 112 123 144 159 163 182 206 231 251 273 304 345 390 410 453 519 528 544 556 617 626 698 721 767 885 938 986 991 1008 1071 1109 1175 1214 1330 1338 1343 1355 1402 1406 1409 1417 1431 1466 2775 2874 2898 2912 2965 2984 2987 2990 2993 3035", "structure_Å": "Al1 0.00 0.00 1.91; C2 -2.47 -0.41 2.30; H3 -1.64 -0.63 3.02; H4 -3.12 -1.29 2.51; H5 -2.96 0.50 2.69; C6 3.58 0.23 3.64; H7 3.67 1.23 3.17; H8 3.39 0.39 4.71; H9 4.52 -0.31 3.51; C10 2.42 -0.50 3.03; O11 1.25 0.07 3.23; C12 2.60 -1.64 2.24; H13 3.55 -2.16 2.43; C14 1.47 -2.60 1.89; C15 1.16 -3.54 3.04; H16 0.34 -4.22 2.78; H17 0.88 -2.98 3.95; H18 2.05 -4.15 3.27; O19 0.19 -1.84 1.63; Al(s) -2.66 -0.36 0.21; Al(s) -1.02 2.05 0.09; Al(s) 1.28 0.56 -0.23; Al(s) -0.33 -2.01 -0.14; Al(s) 3.51 -1.07 0.09; Al(s) 1.98 -3.53 0.07"}}, "run_times": ["a search for a fragment's poses with the learned potential PET-MAD (103 atoms): 947 s on 16 vCPUs (AMD EPYC).", "a search for a step's saddles with the learned potential PET-MAD (103 atoms): 1,276 s on 16 vCPUs (Intel Xeon).", "rev-vdW-DF2 search for a saddle and its ends in our DFT code, with the learned potential PET-MAD choosing the steps, 2 runs (103 atoms): 605 to 1,233 s each on 16 vCPUs (AMD EPYC, Intel Xeon).", "rev-vdW-DF2 relaxation of a slab in our DFT code (84 atoms): 53 s on 16 vCPUs (Intel Xeon).", "rev-vdW-DF2 single point on a slab in our DFT code, with a search for lower electronic states, 3 runs (84 to 103 atoms): 37 to 256 s each on 16 vCPUs (AMD EPYC, Intel Xeon).", "r²SCAN+rVV10 single point on a slab in our DFT code, with a search for lower electronic states, 2 runs (84 to 103 atoms): 130 to 171 s each on 16 vCPUs (AMD EPYC).", "optB88-vdW single point on a slab in our DFT code, with a search for lower electronic states, 2 runs (84 to 103 atoms): 46 to 73 s each on 16 vCPUs (AMD EPYC, Intel Xeon).", "RPBE single point on a slab in our DFT code, with a search for lower electronic states, 2 runs (84 to 103 atoms): 39 to 44 s each on 16 vCPUs (AMD EPYC, Intel Xeon).", "searches for saddles and their ends with a learned potential, and not DFT (103 atoms): 32 s on one shared H100.", "rev-vdW-DF2 force constants of an adsorbate by finite differences in our DFT code, 4 runs (103 atoms): 346 to 555 s each on 16 vCPUs (AMD EPYC, Intel Xeon)."]}